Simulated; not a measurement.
{"formula": "Sc6RuSb2", "space_group": "P-62m", "property": "electric field gradients and quadrupole couplings", "method": {"name": "r²SCAN", "program": "dft", "known_error": "In our tests on 74 crystals, none a known magnet or with a U, 83 quadrupole couplings lay typically 10% from the measured ones, but small ones can be far off, and in four salts with nearly degenerate d orbitals Fe's Mössbauer splittings were mostly 1.6 to 3 times too large."}, "notes": ["The gradients are for atoms at rest. Vzz is the tensor's principal value of largest size. A coupling is the size of eQVzz/h, for the isotope's tabulated quadrupole moment Q (Stone, IAEA, INDC(NDS)-0833, 2021). A site's number counts its element's sites in the structure's order.", "Spin–orbit coupling is left out, which can move the gradients at and beside Sb. In our tests it moved some heavy elements' by next to nothing, and Bi's in Bi₂Se₃ by over half."], "caution": "Some of these results are doubtful; see the notes after them.", "structure": {"cell": {"a": 7.653, "c": 3.955}, "sites": [["Sc", "3f", 0.3926, 0, 0], ["Sc", "3g", 0.7641, 0, 0.5], ["Ru", "1a", 0, 0, 0], ["Sb", "2d", "1/3", "2/3", 0.5]], "relaxed_in": "r²SCAN", "starting_structure": "a calculated one from the Open Quantum Materials Database"}, "values": {"sites": {"Sc1": {"Vzz_1e21_V_per_m2": -2.42, "asymmetry": 0.32, "isotope": "45Sc", "quadrupole_coupling_size_MHz": 12.9, "highest_NQR_line_MHz": 2.73}, "Sc2": {"Vzz_1e21_V_per_m2": 2.18, "asymmetry": 0.37, "isotope": "45Sc", "quadrupole_coupling_size_MHz": 11.6, "highest_NQR_line_MHz": 2.45}, "Ru": {"Vzz_1e21_V_per_m2": 7.83, "asymmetry": 0.07, "isotope": "101Ru", "quadrupole_coupling_size_MHz": 87.1, "highest_NQR_line_MHz": 26.1}, "Sb": {"Vzz_1e21_V_per_m2": -0.81, "asymmetry": 0.25, "Vzz_axis": "along c", "isotope": "121Sb", "quadrupole_coupling_size_MHz": 10.6, "highest_NQR_line_MHz": 3.15}}}, "ground_state": {"method": "r²SCAN", "program": "dft", "energy_above_hull_meV_per_atom": 12, "magnetic_order": "ferrimagnetic", "kind_of_order_is_decided_in_this_method": false}, "notes_on_the_results": {"notes": ["By Löwdin's projections, Sb's p orbital along the axis of Vzz holds 1.38 electrons, and the two across it 1.38 each on average. These counts move charge from anions to cations, so they compare only between sites with like neighbours, and to about 0.03 electron. In our tests an imbalance of under 0.2 electron followed the gradient poorly.", "At Sc1, Sc2 and Ru, a coarser mesh of k-points may change the gradient by up to a quarter, or by 0.04 × 10²¹ V/m² where it is small.", "The gradients are those of the magnetic state, whose order, uneven filling of the orbitals or slight distortion can give a site a gradient or an asymmetry that the structure's symmetry forbids. Where it makes a site's atoms differ, the largest is given. Vzz runs from −2.42 to −2.29 at Sc1 and from +1.99 to +2.18 at Sc2. An NQR line leaves out the hyperfine field of that order, which would split it.", "The remaining notes are on the crystal's structure and ground state.", "The magnetic order is undecided, since the lowest states are too close to rank with confidence. DFT often gives a metal weak moments that the real one lacks, so this one's may not be real."]}, "run_times": {"this_property": ["r²SCAN single point with electric field gradients, 2 runs (9 atoms, spin-polarised): 2.6 min (1,296 k-points) and 2.8 min (2,541 k-points) on 16 vCPUs (AMD EPYC).", "r²SCAN single point (9 atoms, 624 k-points, spin-polarised): 1.9 min on 16 vCPUs (AMD EPYC).", "Together these used 2.0 vCPU-hours."]}}